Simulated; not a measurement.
{"series": "Zn on Ga's site in α-Ga2O3, at each charge, as a scatterer of heat", "what_changes": "the charge", "about": "These values are gathered from the members' own records, and the series may have further members that aren't given here. A pair of members is compared in the methods that have both. The methods disagree on it if two put it in opposite orders, each by more than any stated margin, and it's otherwise too close to tell if one is within that margin. Signs are counted likewise. A percentage is null where the mean size is within the margin. Agreement between methods doesn't show that they're right.", "quantities": [{"quantity": "the thermal resistivity that 1e20 defects per cm³ add at 300 K, in m K/kW", "methods_and_checks": ["Each value is from VASP's force constants in that method, our T-matrix for one defect, and phono3py's Boltzmann equation, with our own sum over the three lowest branches. HSE06 and PBEsol take part of their force constants from r²SCAN, so the three aren't independent. Scattering by free carriers is left out, and for dopants that give them the measured added resistivity is typically four times r²SCAN's. For other impurities r²SCAN's is typically off by a factor of 1.6, either way. Both missed our pass mark of 1.5. Defects nearly always lower the conductivity, so the tally of signs says little here."], "members": [{"member": "a charge of +1", "r²SCAN": 4.51, "HSE06": 11.3, "PBEsol": 5.41}, {"member": "a charge of −1", "r²SCAN": 1.69, "HSE06": 1.61, "PBEsol": 1.75}], "agreement": {"all methods": {"on_each_member's_sign": {"agree": 2, "disagree": 0}, "on_each_pair's_order": {"agree": 1, "disagree": 0}}, "HSE06 against r²SCAN": {"on_each_member's_sign": {"agree": 2, "disagree": 0}, "on_each_pair's_order": {"agree": 1, "disagree": 0}, "mean_difference": 3.36, "mean_absolute_difference_as_percent_of_the_mean_size": 110.8, "mean_absolute_difference_in_changes_between_members_as_percent_of_their_mean_size": 243.6}, "PBEsol against r²SCAN": {"on_each_member's_sign": {"agree": 2, "disagree": 0}, "on_each_pair's_order": {"agree": 1, "disagree": 0}, "mean_difference": 0.48, "mean_absolute_difference_as_percent_of_the_mean_size": 15.5, "mean_absolute_difference_in_changes_between_members_as_percent_of_their_mean_size": 29.8}}}, {"quantity": "the fall in the conductivity, as a mean over directions, at 300 K with 1e20 defects per cm³, in per cent", "methods_and_checks": ["Each value is from VASP's force constants in that method, our T-matrix for one defect, and phono3py's Boltzmann equation, with our own sum over the three lowest branches. HSE06 and PBEsol take part of their force constants from r²SCAN, so the three aren't independent. Scattering by free carriers is left out, and for dopants that give them the measured added resistivity is typically four times r²SCAN's. For other impurities r²SCAN's is typically off by a factor of 1.6, either way. Both missed our pass mark of 1.5. Defects nearly always lower the conductivity, so the tally of signs says little here."], "members": [{"member": "a charge of +1", "r²SCAN": 6.8, "HSE06": 14.1, "PBEsol": 7.5}, {"member": "a charge of −1", "r²SCAN": 2.7, "HSE06": 2.3, "PBEsol": 2.6}], "agreement": {"margin": 1.0, "all methods": {"on_each_member's_sign": {"agree": 2, "disagree": 0}, "on_each_pair's_order": {"agree": 1, "disagree": 0}}, "HSE06 against r²SCAN": {"on_each_member's_sign": {"agree": 2, "disagree": 0}, "on_each_pair's_order": {"agree": 1, "disagree": 0}, "mean_difference": 3.45, "mean_absolute_difference_as_percent_of_the_mean_size": 81.1, "mean_absolute_difference_in_changes_between_members_as_percent_of_their_mean_size": 187.8}, "PBEsol against r²SCAN": {"on_each_member's_sign": {"agree": 2, "disagree": 0}, "on_each_pair's_order": {"agree": 1, "disagree": 0}, "mean_difference": 0.3, "mean_absolute_difference_as_percent_of_the_mean_size": 8.4, "mean_absolute_difference_in_changes_between_members_as_percent_of_their_mean_size": 19.5}}}, {"quantity": "the guest's mean stiffness against being moved alone, as a change in per cent from that of the atom that it replaces", "methods_and_checks": ["Each value is from VASP's force constants in that method, our T-matrix for one defect, and phono3py's Boltzmann equation, with our own sum over the three lowest branches. HSE06 and PBEsol take part of their force constants from r²SCAN, so the three aren't independent. Scattering by free carriers is left out, and for dopants that give them the measured added resistivity is typically four times r²SCAN's. For other impurities r²SCAN's is typically off by a factor of 1.6, either way. Both missed our pass mark of 1.5."], "members": [{"member": "a charge of +1", "r²SCAN": -25.0, "HSE06": -27.0, "PBEsol": -24.0}, {"member": "a charge of −1", "r²SCAN": -37.0, "HSE06": -35.0, "PBEsol": -35.0}], "agreement": {"margin": 2.0, "all methods": {"on_each_member's_sign": {"agree": 2, "disagree": 0}, "on_each_pair's_order": {"agree": 1, "disagree": 0}}, "HSE06 against r²SCAN": {"on_each_member's_sign": {"agree": 2, "disagree": 0}, "on_each_pair's_order": {"agree": 1, "disagree": 0}, "mean_difference": 0.0, "mean_absolute_difference_as_percent_of_the_mean_size": 6.5, "mean_absolute_difference_in_changes_between_members_as_percent_of_their_mean_size": 33.3}, "PBEsol against r²SCAN": {"on_each_member's_sign": {"agree": 2, "disagree": 0}, "on_each_pair's_order": {"agree": 1, "disagree": 0}, "mean_difference": 1.5, "mean_absolute_difference_as_percent_of_the_mean_size": 4.8, "mean_absolute_difference_in_changes_between_members_as_percent_of_their_mean_size": 8.3}}}]}